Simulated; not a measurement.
{"property": "core-level binding energies and their shifts (XPS)", "surface": "Si(100)-(2×1), with one OH and one H on each dimer, and every OH on the same side of the row", "species": "Co(CO)3(NO) (tricarbonyl(nitrosyl)cobalt), after a reaction on the surface. It has become C3HCoNO4 (with H from the slab, bonded to the surface's Si). Within the slab 1 Si–Si and 1 Si–H bonds opened.", "structure_from": "r²SCAN+rVV10 in our DFT code relaxed it, after a search with a learned potential. That search was for the whole adsorbate and met this product on the way, so other products may lie lower, and the barrier to it wasn't calculated. In that functional it lies at -1.89 eV from the clean slab and the free adsorbate.", "series": ["Core levels of the products of the adsorption of compounds of Co on Si(100)-(2×1), with one OH and one H on each dimer, and every OH on the same side of the row, changing the ligands", "Core levels of the products of the adsorption of Co(CO)3(NO) on Si(100), changing how the surface is ended"], "slab": "The slab was cut from the bulk crystal, with 7 atomic layers and an H-capped back. The lowest 2 layers and their H are held. The best arrangements from annealing with the learned potential PET-MAD-S were at most 0.01 eV lower in DFT. Here its cell has 56 Si, 24 H, 8 O, Co, 3 C and N in all, on 1.18 nm², which makes 0.85 of the added species per nm². The clean face is metastable, as a rearranged form of a slab of 84 atoms lies about 0.8 eV lower in r²SCAN+rVV10.", "definition": "A binding energy is the energy that takes one electron out of that atom's core shell, with the other electrons relaxed and the nuclei held, as in the main line of an X-ray photoelectron spectrum (XPS). It counts from the clean face's vacuum level, with the substrate's own lines held where they are on the clean face, as spectra are aligned in practice. A measured spectrum counts from the sample's Fermi level, and so lies several eV lower, so it's the distances between the lines here, the substrate's included, that compare with one. A shift is this line less the other, so that a positive one is a higher binding energy. Its initial-state part is the change in the depth of the shell's Kohn–Sham level without a hole, and its final-state part is the rest, which is negative where the hole is better screened. Satellites, multiplets and vibrations are left out.", "method": "Plane-wave PAW DFT in VASP 6.6.1, in r²SCAN, HSE06 and PBEsol, all on that one structure, with a cutoff of 450 eV, real-space projectors, Gaussian smearing of 0.05 eV, a shifted 2×2 mesh, and the Coulomb kernel cut off across the vacuum. The PAW files are Si_GW, H, O, Co, C and N_GW. Each energy is the difference of two self-consistent total energies, with and without the hole (ΔSCF). The hole is spherical and has no spin, and the rest of the core is frozen. The runs have no spin. The electron leaves the slab. Our own classical correction turns the thin slab, with a hole in every cell, into a thick solid with one hole. It treats the hole as a charge in a layered dielectric (after Komsa and Pasquarello, Phys. Rev. Lett. 110, 095505, 2013), whose permittivity is the slab's own answer to a field in r²SCAN. With a hole the bands' fillings are held, with few or no empty bands, so VASP's warnings of too few bands and of their order are expected. The energy is minimised until a step gains under 3 meV, or for at most 16 steps (twice, if those still gain over 30), in PBEsol from the ground state's orbitals, and then in each other functional from the last one's. That aims at the state which grows out of the ground state, though where the hole pulls an empty level down, electrons can drift into it. HSE06 took one point of that mesh, plus r²SCAN's change from there to the whole mesh. Charges are Bader's, from critic2, and count the hole's own. They're only a rough guide to a shift, since a hole makes its atom's basin swell, and the border between two atoms of one element moves easily. So a species' gain of Bader electrons overstates what the hole draws from the slab, most of all where its atom is bonded to the surface. A bond here is a distance within about 0.4 Å of the sum of two covalent radii.", "scale": "The calculation gives only differences, so each functional is made to match one measured line of each element, which no shift depends on: Co 2p3/2 at 778.06 eV from the Fermi level in CoTe₂ (as given by Shelke et al., 2025), with HSE06 made to match r²SCAN on CoCp(CO)2 gas instead; O 1s at 539.9 eV in H2O gas (as given by Ozaki et al., 2016); N 1s at 405.52 eV in NH3 gas (as given by Jana and Herbert, 2023); C 1s at 290.84 eV in CH4 gas (as given by Wang and Chong, 2025); Si 2p3/2 at 107.1 eV in SiH4 gas (our estimate from the 107.3 eV that Ozaki et al., 2016 give for Si 2p, which we take for the doublet's centre). ", "known_errors": "Our lab check was on bare and ended faces of Si, Ge, diamond and SiC, small organic molecules on Si and Ge, and bare III–V faces. r²SCAN missed 31 measured shifts between two lines of one element in one sample by 0.12 eV on average, or 25% of their mean size (HSE06 by 0.12 eV and PBEsol by 0.14 eV), and by 0.6 at most, and had the right sign in 24 of the 25 of 0.2 eV or more. It missed 6 distances between lines of unlike elements by 0.17 eV on average, or 0.06% (HSE06 by 0.16 eV and PBEsol by 0.24 eV), and by 0.3 at most. In a change of those from one species or surface to another it missed by 0.23 eV, or 25% of the changes' mean size. That met our own marks. It had no case like this one, with such a species on this sort of substrate, so these values' errors may be larger. A transition metal's own line in a compound is less sure: r²SCAN missed 6 measured shifts of Ti, Cr, Fe and Co between gases by 0.45 eV on average, or 18% (HSE06 by 0.30 eV). The scale of Co is set in a metallic crystal, and carries over to other materials less well. On such scales r²SCAN's binding energies of gases were off from measurements by -0.1 to +0.1 eV for Sn, -1.2 to -0.3 eV for Ti, -1.1 to -0.3 eV for Cr, +0.3 to +0.4 eV for Fe and +0.2 to +0.9 eV for Co (at most 0.3%), and no other element was tested. A distance between such a line and another element's has that error too, and shifts between like compounds should be surer. On the molecules by which we chose the PAW files, r²SCAN's shifts differed on average from those of all-electron PySCF, whose whole core relaxes, by 0.04 eV for Co (5%; 2 molecules; 0.17 eV in the final-state part alone), 0.03 eV for O (2%; 8 molecules; 0.05 eV in the final-state part alone), 0.04 eV for N (1%; 8 molecules; 0.02 eV in the final-state part alone), 0.05 eV for C (1%; 10 molecules; 0.03 eV in the final-state part alone) and 0.18 eV for Si (7%; 6 molecules; 0.11 eV in the final-state part alone). In tests on a few insulators and semiconductors, a line moved by 0.03 eV on average and 0.16 at most with the holes twice as far apart, at the same coverage (21 holes, in PBEsol); by 0.03 eV on average and 0.10 at most with a thicker slab (9 holes, in PBEsol); by 0.01 eV on average and 0.08 at most with a finer k-mesh (15 holes, in PBEsol); by 0.03 eV on average and 0.13 at most with a cutoff of 600 eV and exact projectors (9 holes, in r²SCAN). No shift of a surface species from a free molecule was checked against measurements, and such a one also has the error of the face's vacuum level. The lines are for this coverage, and include the field of the species in the other cells. In three PBEsol tests outside metals, a quarter of the coverage moved a line by 0.14 to 0.37 eV, or 14 to 27% of the species' change to the vacuum level. A line also depends on its structure: bonds 0.02 Å shorter moved one molecule's Hf 4f by 0.22 eV.", "substrate": {"about": "Its own lines are of a hole on one atom near the clean slab's middle, which is only 6 Å under its outermost atoms, moved by their initial-state shifts to the mean of that element's atoms there.", "binding_energy_eV": {"Si 2p3/2": {"r²SCAN": 103.57, "HSE06": 103.68, "PBEsol": 103.71}}, "standard_deviation_of_those_atoms'_levels_in_r²SCAN_eV": {"Si": 0.15}, "electronic_permittivity_in_the_slab's_middle_in_r²SCAN": 11.4, "change_of_the_vacuum_level_from_the_clean_face's_in_r²SCAN_eV": 0.75}, "lines": [{"line": "Co 2p3/2", "atom": "Co1", "which_is": "Co in C3HCoNO4, bonded to 3 C and N, and to Si of the surface", "atoms_like_it_with_itself": 1, "bond_lengths_ang": {"C": [1.72, 1.75, 1.77], "N": [2.03], "surface Si": [2.25]}, "height_over_the_clean_face's_outermost_heavy_atom_ang": 0.7, "binding_energy_eV": {"r²SCAN": 784.73, "HSE06": 784.64, "PBEsol": 784.62}, "shifts": [{"from": "free Co(CO)3(NO)'s Co bonded to N and 3 C", "eV": {"r²SCAN": -3.03, "HSE06": -2.92, "PBEsol": -3.07}, "initial-state_part_in_r²SCAN_eV": -1.16, "final-state_part_in_r²SCAN_eV": -1.87}], "in_r²SCAN": {"bader_charge_without_and_with_the_hole_e": [0.36, 0.26], "species'_gain_of_bader_electrons_with_the_hole": 0.42, "correction_for_the_hole's_images_already_included_eV": 2.79}}, {"line": "O 1s", "atom": "O2", "which_is": "O in C3HCoNO4, bonded to N, and to Si of the surface", "atoms_like_it_with_itself": 1, "bond_lengths_ang": {"N": [1.43], "surface Si": [1.7]}, "height_over_the_clean_face's_outermost_heavy_atom_ang": -0.3, "doubt": "Its energy was slow to settle, probably as electrons drifted into a level that the hole pulls down. So every functional's value may include some or all of that transfer, and a measured line may be split, or lie higher. ", "binding_energy_eV": {"r²SCAN": 536.52, "HSE06": 536.58, "PBEsol": 536.55}, "shifts": [{"from": "free Co(CO)3(NO)'s O bonded to N", "eV": {"r²SCAN": -3.73, "HSE06": -3.39, "PBEsol": -3.85}, "initial-state_part_in_r²SCAN_eV": -2.5, "final-state_part_in_r²SCAN_eV": -1.23}], "in_r²SCAN": {"bader_charge_without_and_with_the_hole_e": [-0.98, -0.59], "species'_gain_of_bader_electrons_with_the_hole": 0.29, "correction_for_the_hole's_images_already_included_eV": 2.63}}, {"line": "N 1s", "atom": "N3", "which_is": "N in C3HCoNO4, bonded to H, O and Co, and to Si of the surface", "atoms_like_it_with_itself": 1, "bond_lengths_ang": {"H": [1.02], "O": [1.43], "Co": [2.03], "surface Si": [1.79]}, "height_over_the_clean_face's_outermost_heavy_atom_ang": -0.4, "doubt": "Its energy was slow to settle, probably as electrons drifted into a level that the hole pulls down. So every functional's value may include some or all of that transfer, and a measured line may be split, or lie higher. ", "binding_energy_eV": {"r²SCAN": 404.62, "HSE06": 404.69, "PBEsol": 404.63}, "shifts": [{"from": "free Co(CO)3(NO)'s N bonded to O and Co", "eV": {"r²SCAN": -3.9, "HSE06": -3.98, "PBEsol": -3.94}, "initial-state_part_in_r²SCAN_eV": -2.43, "final-state_part_in_r²SCAN_eV": -1.47}], "in_r²SCAN": {"bader_charge_without_and_with_the_hole_e": [-0.94, -0.99], "species'_gain_of_bader_electrons_with_the_hole": 0.27, "correction_for_the_hole's_images_already_included_eV": 2.65}}, {"line": "C 1s", "atom": "C4", "which_is": "C in C3HCoNO4, bonded to O and Co", "atoms_like_it_with_itself": 3, "bond_lengths_ang": {"O": [1.14], "Co": [1.77]}, "height_over_the_clean_face's_outermost_heavy_atom_ang": 2.3, "doubt": "Its energy was slow to settle, probably as electrons drifted into a level that the hole pulls down. So every functional's value may include some or all of that transfer, and a measured line may be split, or lie higher. ", "binding_energy_eV": {"r²SCAN": 291.39, "HSE06": 291.93, "PBEsol": 291.32}, "shifts": [{"from": "free Co(CO)3(NO)'s C bonded to O and Co", "eV": {"r²SCAN": -2.48, "HSE06": -2.35, "PBEsol": -2.52}, "initial-state_part_in_r²SCAN_eV": -0.7, "final-state_part_in_r²SCAN_eV": -1.78}], "in_r²SCAN": {"bader_charge_without_and_with_the_hole_e": [1.02, 0.48], "species'_gain_of_bader_electrons_with_the_hole": 0.4, "range_of_the_like_atoms'_initial-state_shifts_from_this_one_eV": [-0.1, 0.02], "correction_for_the_hole's_images_already_included_eV": 2.94}}, {"line": "O 1s", "atom": "O5", "which_is": "O in C3HCoNO4, bonded to C", "atoms_like_it_with_itself": 3, "bond_lengths_ang": {"C": [1.15]}, "hydrogen_bonds": ["accepted from O, 2.04 Å from the H"], "height_over_the_clean_face's_outermost_heavy_atom_ang": 1.3, "binding_energy_eV": {"r²SCAN": 537.42, "HSE06": 537.49, "PBEsol": 537.41}, "shifts": [{"from": "free Co(CO)3(NO)'s O bonded to C", "eV": {"r²SCAN": -2.66, "HSE06": -2.64, "PBEsol": -2.67}, "initial-state_part_in_r²SCAN_eV": -0.86, "final-state_part_in_r²SCAN_eV": -1.8}], "in_r²SCAN": {"bader_charge_without_and_with_the_hole_e": [-1.18, -0.7], "species'_gain_of_bader_electrons_with_the_hole": 0.34, "range_of_the_like_atoms'_initial-state_shifts_from_this_one_eV": [-0.02, 0.17], "correction_for_the_hole's_images_already_included_eV": 2.85}}, {"line": "Si 2p3/2", "atom": "Si6", "which_is": "surface Si bonded to 2 Si, and to N and Co of the species", "atoms_like_it_with_itself": 1, "bond_lengths_ang": {"Si": [2.33, 2.36], "species N": [1.79], "species Co": [2.25]}, "height_over_the_clean_face's_outermost_heavy_atom_ang": -1.5, "binding_energy_eV": {"r²SCAN": 104.47, "HSE06": 104.54, "PBEsol": 104.56}, "shifts": [{"from": "the substrate's own line", "eV": {"r²SCAN": 0.9, "HSE06": 0.86, "PBEsol": 0.85}, "initial-state_part_in_r²SCAN_eV": 0.66, "final-state_part_in_r²SCAN_eV": 0.24}], "in_r²SCAN": {"bader_charge_without_and_with_the_hole_e": [0.7, -0.15], "correction_for_the_hole's_images_already_included_eV": 2.58}}, {"line": "Si 2p3/2", "atom": "Si7", "which_is": "surface Si bonded to O and 2 Si, and to O of the species", "atoms_like_it_with_itself": 1, "bond_lengths_ang": {"O": [1.64], "Si": [2.33, 2.38], "species O": [1.7]}, "height_over_the_clean_face's_outermost_heavy_atom_ang": -1.4, "binding_energy_eV": {"r²SCAN": 105.19, "HSE06": 105.3, "PBEsol": 105.15}, "shifts": [{"from": "the substrate's own line", "eV": {"r²SCAN": 1.62, "HSE06": 1.61, "PBEsol": 1.44}, "initial-state_part_in_r²SCAN_eV": 0.91, "final-state_part_in_r²SCAN_eV": 0.71}], "in_r²SCAN": {"bader_charge_without_and_with_the_hole_e": [1.51, 0.84], "correction_for_the_hole's_images_already_included_eV": 2.49}}], "agreement_of_the_functionals": {"shifts_whose_sign_they_agree_on": 7, "shifts_whose_sign_they_disagree_on": 0, "their_mean_span": "0.16 eV, or 6% of the shifts' mean size"}, "clean_face's_top_atoms'_binding_energies_in_r²SCAN_eV": ["O bonded to H and Si, 0.0 Å deep: 536.60", "Si bonded to O and 3 Si, 1.5 Å deep: 104.55", "Si bonded to H and 3 Si, 1.5 Å deep: 103.77", "Si bonded to 4 Si, 2.8 Å deep: 103.48"], "structure": {"about": "In Å, with z along the outward normal. The atoms with lines are numbered, and the rest of the species and the slab's nearest atoms follow.", "cell_ang": [[10.872, 0.0, 0.0], [0.0, 10.872, 0.0], [0.0, 0.0, 24.0]], "atoms": ["Co1 0.00 0.00 0.00", "O2 -1.74 2.28 -0.98", "N3 -1.47 0.89 -1.09", "C4 -0.32 0.74 1.58", "O5 -0.50 -2.80 0.55", "Si6 -0.27 0.18 -2.22", "Si7 -2.78 2.97 -2.13", "H -2.34 0.39 -0.92", "C 1.67 0.39 -0.18", "O 2.81 0.57 -0.27", "O -0.53 1.24 2.58", "C -0.38 -1.68 0.29", "O -3.80 3.94 -1.28", "H -6.13 0.25 -0.29", "H -0.05 -4.62 -0.27", "H -3.40 4.60 -0.70", "Si -1.46 4.27 -3.55", "Si -1.57 -1.24 -3.53", "Si 1.12 1.64 -3.44", "Si -4.15 1.49 -3.39", "H 2.02 -2.04 -0.45", "H 2.35 3.15 -0.81", "O -0.37 -5.37 -0.78", "H -2.99 -2.44 -0.87", "O -5.26 -0.05 -0.59", "Si -3.37 -2.08 -2.27", "Si -5.05 -0.35 -2.19", "O 2.65 -2.75 -0.64", "Si 2.00 3.47 -2.22"]}, "run_times": ["the ground state of a slab in VASP, in PBEsol and then r²SCAN, with its answer to a field (93 atoms): 552 s on 16 vCPUs (AMD EPYC).", "the ground state of a slab in VASP, in PBEsol and then r²SCAN and then HSE06 (93 atoms): 660 s on 16 vCPUs (Intel Xeon).", "a core hole of a slab in VASP, in PBEsol and then r²SCAN, 7 runs (93 atoms): 234 to 712 s each on 16 vCPUs (AMD EPYC, Intel Xeon).", "a core hole of a slab in VASP, in PBEsol and then r²SCAN and then HSE06, 7 runs (93 atoms): 428 to 555 s each on 16 vCPUs (AMD EPYC, Intel Xeon)."]}